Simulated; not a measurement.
{"formula": "RbAuO2", "space_group": "Cmcm", "property": "electronic permittivity and Born charges", "method": {"name": "HSE06 perturbation theory, with the ions held, on the structure from r²SCAN", "program": "dft", "known_error": "In our tests of HSE06 on 19 crystals without moments, the electronic permittivity was typically 2% from the measured one, and at worst 35% too low."}, "notes": ["The indices and the reflectance, at normal incidence, hold well below the gap and above the vibrations, and the polarisability is by Clausius and Mossotti's relation. A single permittivity is a mean over directions, and the single index and the reflectance follow from the mean electronic permittivity. The principal indices are listed lowest first, and the birefringence is their spread.", "Tensors have x along a and y in the plane of a and b, and a Born tensor is that of the atom at its site's listed position, with a row for each direction of the field.", "The structure's stability wasn't tested in HSE06.", "The values leave out spin–orbit coupling.", "The remaining notes are on the crystal's structure and ground state.", "In our tests on compounds of Rh, Ir, Pd, Pt or Au with oxygen or a halogen, the gap in r²SCAN was typically 30 to 50% narrower than HSE06's, which may itself be too wide."], "structure": {"cell": {"a": 4.674, "b": 12.279, "c": 6.034}, "sites": [["Rb", "4c", 0, 0.2, 0.25], ["Au", "4c", 0, 0.4975, 0.25], ["O", "8f", 0, 0.3921, -0.0048]], "relaxed_in": "r²SCAN", "starting_structure": "a measured one from the Crystallography Open Database"}, "values": {"electronic_permittivity": 3.23, "refractive_index": 1.8, "principal_refractive_indices": [1.492, 1.675, 2.16], "birefringence": 0.668, "reflectance_below_the_gap": 0.081, "electronic_polarisability_Å3_per_formula_unit": 8.82, "electronic_permittivity_tensor": [[2.23, 0, 0], [0, 2.8, 0], [0, 0, 4.67]], "born_charges_e": [{"site": "Rb", "mean": 1.27, "tensor": [[1.22, 0, 0], [0, 1.51, 0], [0, 0, 1.08]]}, {"site": "Au", "mean": 2.13, "tensor": [[0.02, 0, 0], [0, 1.25, 0], [0, 0, 5.12]]}, {"site": "O", "mean": -1.7, "tensor": [[-0.62, 0, 0], [0, -1.38, -0.02], [0, 0.05, -3.1]]}]}, "ground_state": {"method": "r²SCAN", "program": "dft", "energy_above_hull_meV_per_atom": 0, "magnetic_order": "none"}, "run_times": {"this_property": ["HSE06 single point (8 atoms, 24 k-points): 5 s on 16 vCPUs (AMD EPYC).", "HSE06 DFPT permittivity and Born charges with their ground state (8 atoms, 24 k-points, further k-points of its own for the field's response): 27 s on 16 vCPUs (AMD EPYC).", "Together these used 8.5 vCPU-minutes."]}}